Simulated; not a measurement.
{"formula": "V4MoSb4", "space_group": "I4/m", "property": "surface energy and work function", "of": {"face": "(1 0 0)", "termination": "Sb, with V at 1.05 Å beneath it as cut"}, "method": {"name": "r²SCAN on a slab", "program": "dft", "known_error": "In our r²SCAN tests on four faces of Fe and Ni, work functions were 0.25 to 1.0 eV too low, and Fe's mean surface energy matched measurement; other magnets' are untested."}, "notes": ["The slab was started in the crystal's magnetic order, and no other was tried at the face.", "The surface stress is rough: in our test on one face of a metal, it went from 0.8 to 1.9 N/m with the mesh and the thickness.", "The moments are sizes, for each element's outermost atoms, however deep those lie. Each is within a sphere whose radius is about 0.4 of its atom's shortest bond, so a change in that bond at the face changes the value by that alone.", "The cut isn't flat, but goes round some atoms.", "The cut breaks 11.5 V–Sb (2.73 Å) bonds per nm², for the two new faces together.", "The slab is bare and stoichiometric. A learned potential (PET-OMat) chose its cut and starting positions, from which r²SCAN relaxed it. A reconstruction may have been missed, and no other thickness was tried.", "The values leave out spin–orbit coupling.", "The remaining notes are on the crystal's structure and ground state.", "r²SCAN can give a metal moments that are too large, or that the real one lacks, and can choose the wrong order."], "structure": {"cell": {"a": 10.113, "c": 3.444}, "sites": [["V", "8h", 0.3166, 0.3895, 0], ["Mo", "2a", 0, 0, 0], ["Sb", "8h", 0.067, 0.287, 0]], "relaxed_in": "r²SCAN", "starting_structure": "a calculated one, made by putting other elements into a structure from the Materials Project or the Crystallography Open Database and relaxing it with the learned potential PET-OMat", "slab": {"atoms": 36, "thickness_A": 20.2, "surface_cell": {"a": 3.44, "b": 10.11, "gamma": 90.0}}}, "values": {"surface_energy_J_per_m2": 0.74, "work_function_eV": 4.58, "tensile_surface_stress_averaged_over_directions_N_per_m": 0.5, "outer_atoms_move_out_from_slab_middle_A": {"Sb": 0.05}, "moment_within_spheres_of_topmost_atoms_μB": {"V": 1.65, "Mo": 0.63}, "their_moment_within_spheres_in_the_crystal_μB": {"V": 1.45, "Mo": 0.69}}, "ground_state": {"method": "r²SCAN", "program": "dft", "energy_above_hull_meV_per_atom": 60, "magnetic_order": "antiferromagnetic"}, "run_times": {"this_property": ["The learned potential PET-OMat, first guess at the structure, which DFT may not use (18 atoms): 10 s on 4 vCPUs (AMD EPYC).", "The learned potential PET-OMat, screening and relaxations of candidate slabs, 3 runs (at most 96 atoms): from 57 s (1 face) to 3.5 min (13 faces) on 16 vCPUs, summing to 6.1 min.", "r²SCAN relaxation in a fixed cell, 3 runs (spin-polarised, cell with vacuum, 5 steps): from 61 s (36 atoms, 33 k-points) to 5.3 min (54 atoms, 22 k-points) on 16 vCPUs (AMD EPYC), summing to 8.7 min.", "r²SCAN single point, 6 runs (spin-polarised): from 58 s (18 atoms, 720 k-points) to 3.4 min (54 atoms, 48 k-points, cell with vacuum) on 16 vCPUs, summing to 12 min.", "Together these used 7.1 vCPU-hours.", "These runs were for 3 cuts of its faces together."]}}